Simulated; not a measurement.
{"series": "Cu adatoms on metals' bcc (110) faces", "what_changes": "the substrate's metal", "about": "These values are gathered from the members' own records, and the series may have further members that aren't given here. A pair of members is compared in the methods that have both. The methods disagree on it if two put it in opposite orders, each by more than any stated margin, and it's otherwise too close to tell if one is within that margin. Signs are counted likewise. A percentage is null where the mean size is within the margin. Agreement between methods doesn't show that they're right.", "quantities": [{"quantity": "barrier for hopping, in the easiest direction, in eV", "methods_and_checks": ["Plane-wave PAW in the DFT code. Sites and paths were searched on a learned potential that was corrected to each member's first method, and were converged in every semilocal one, while any hybrid's values are single points. A barrier for hopping is the highest saddle on the lowest route that was found from the adatom's lowest site to a copy of it, less that site's energy. On flat faces, mostly of metals, r²SCAN+rVV10's barriers have a median error of 26% against 87 measurements, which misses our mark of 20%."], "members": [{"member": "V(110)", "note": "Its own record lists a doubt.", "PBEsol": 0.212, "r²SCAN+rVV10": 0.194, "RPBE": 0.191}, {"member": "Fe(110)", "RPBE": 0.209, "r²SCAN+rVV10": 0.246}, {"member": "Nb(110)", "r²SCAN+rVV10": 0.256, "PBEsol": 0.276, "RPBE": 0.234}, {"member": "Mo(110)", "r²SCAN+rVV10": 0.264, "PBEsol": 0.268, "RPBE": 0.207}, {"member": "Ta(110)", "r²SCAN+rVV10": 0.317, "PBEsol": 0.341, "RPBE": 0.285}, {"member": "W(110)", "r²SCAN+rVV10": 0.324, "PBEsol": 0.328, "RPBE": 0.258}], "agreement": {"margin": 0.02, "RPBE against r²SCAN+rVV10": {"on_each_member's_sign": {"agree": 6, "disagree": 0}, "on_each_pair's_order": {"agree": 9, "disagree": 0, "too_close_to_tell": 6}, "mean_difference": -0.0362, "mean_absolute_difference_as_percent_of_the_mean_size": 13.6, "mean_absolute_difference_in_changes_between_members_as_percent_of_their_mean_size": 48.8}, "PBEsol against r²SCAN+rVV10": {"on_each_member's_sign": {"agree": 5, "disagree": 0}, "on_each_pair's_order": {"agree": 8, "disagree": 0, "too_close_to_tell": 2}, "mean_difference": 0.014, "mean_absolute_difference_as_percent_of_the_mean_size": 5.2, "mean_absolute_difference_in_changes_between_members_as_percent_of_their_mean_size": 17.4}}}, {"quantity": "adsorption energy, in eV", "methods_and_checks": ["Plane-wave PAW in the DFT code. Sites and paths were searched on a learned potential that was corrected to each member's first method, and were converged in every semilocal one, while any hybrid's values are single points. An adsorption energy is from the clean slab and the free atom, and is negative where the atom binds. Against 26 measured adsorption energies of metal atoms, nearly all on metals, r²SCAN+rVV10's median error is 26% (0.53 eV; always guessing the measured median gives 15%), and it binds too strongly in 21. That misses our mark of 10%."], "members": [{"member": "V(110)", "note": "Its own record lists a doubt.", "PBEsol": -3.872, "r²SCAN+rVV10": -3.854, "RPBE": -3.141}, {"member": "Fe(110)", "RPBE": -2.933, "r²SCAN+rVV10": -3.79}, {"member": "Nb(110)", "r²SCAN+rVV10": -3.748, "PBEsol": -3.708, "RPBE": -2.979}, {"member": "Mo(110)", "r²SCAN+rVV10": -3.744, "PBEsol": -3.727, "RPBE": -2.93}, {"member": "Ta(110)", "r²SCAN+rVV10": -4.114, "PBEsol": -4.018, "RPBE": -3.279}, {"member": "W(110)", "r²SCAN+rVV10": -3.934, "PBEsol": -3.89, "RPBE": -3.088}], "agreement": {"margin": 0.02, "all methods": {"on_each_member's_sign": {"agree": 6, "disagree": 0}, "on_each_pair's_order": {"agree": 11, "disagree": 2, "too_close_to_tell": 2}}, "RPBE against r²SCAN+rVV10": {"on_each_member's_sign": {"agree": 6, "disagree": 0}, "on_each_pair's_order": {"agree": 11, "disagree": 2, "too_close_to_tell": 2}, "mean_difference": 0.806, "mean_absolute_difference_as_percent_of_the_mean_size": 20.9, "mean_absolute_difference_in_changes_between_members_as_percent_of_their_mean_size": 39.3}, "PBEsol against r²SCAN+rVV10": {"on_each_member's_sign": {"agree": 5, "disagree": 0}, "on_each_pair's_order": {"agree": 8, "disagree": 0, "too_close_to_tell": 2}, "mean_difference": 0.0358, "mean_absolute_difference_as_percent_of_the_mean_size": 1.1, "mean_absolute_difference_in_changes_between_members_as_percent_of_their_mean_size": 27.5}}}]}